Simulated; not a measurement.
{"formula": "EuSn2P2", "space_group": "R-3m", "property": "plasma frequency and Fermi velocity", "method": {"name": "r²SCAN+rVV10", "program": "The DFT code and BoltzTraP2 26.3.1", "known_error": "In our tests on 28 metals, its plasma frequencies missed the measured ones by 13% in the median and were mostly too high, most of all in the magnets Fe and FeSn, at 1.7 and 2.6 times the measured."}, "notes": ["BoltzTraP2 interpolated the bands from 564 irreducible k-points. The sums over the Fermi surface are at 300 K, without spin–orbit coupling. The plasma frequency is Drude's, unscreened. All electrons are taken to have one mean free path λ, which isn't calculated. Correlations that make electrons heavier are left out.", "These are the figures of the magnetic order that is given, and can change much with that order.", "The remaining notes are on the crystal's structure and ground state.", "r²SCAN can make the volume of a compound of divalent Eu 5% too small."], "caution": "Some of these results are doubtful; see the notes after them.", "structure": {"cell": {"a": 4.088, "c": 25.778}, "sites": [["Eu", "3a", 0, 0, 0], ["Sn", "6c", 0, 0, 0.212], ["P", "6c", 0, 0, 0.4037]], "relaxed_in": "r²SCAN+rVV10", "starting_structure": "a calculated one from the Alexandria database"}, "values": {"plasma_frequency_eV": 1.27, "rms_fermi_velocity_1e5_m_per_s": 3.69, "resistivity_times_mean_free_path_1e-16_ohm_m2": 123, "lowest_plasma_frequency_eV": 0.67, "highest_plasma_frequency_eV": 1.48, "resistivity_times_mean_free_path_along_best_axis_1e-16_ohm_m2": 92.9, "resistivity_times_mean_free_path_along_worst_axis_1e-16_ohm_m2": 349, "spin_polarisation_of_current_percent": 68}, "ground_state": {"method": "r²SCAN+rVV10", "program": "dft", "energy_above_hull_meV_per_atom": 0, "magnetic_order": "ferromagnetic", "kind_of_order_is_decided_in_this_method": false}, "notes_on_the_results": {"notes": ["The plasma frequency is 1.48 eV in the ab plane and 0.67 along c, with a root mean square of 1.27.", "The resistivity times λ is 92.9 × 10⁻¹⁶ Ω m² in the ab plane and 349 along c, with a harmonic mean of 123.", "The mean plasma frequency is 1.16 eV for the majority spin and 0.51 eV for the minority spin, which add in squares. In these sums the two spins have 0.10 and 0.01 states per eV and atom, with root-mean-square velocities of 3.56 and 4.73 × 10⁵ m/s. With one relaxation time, the current's spin polarisation is 68%, in favour of the majority spin.", "r²SCAN+rVV10 puts europium's filled 4f states too high, so the real crystal may be a semiconductor, with no Fermi surface.", "In this method it has few carriers, whose number rests on a slight overlap of the bands, so these figures are only rough.", "The remaining notes are on the crystal's structure and ground state.", "The magnetic order is undecided, since the lowest states are too close to rank with confidence.", "r²SCAN puts europium's filled 4f states too high, which often closes a gap, and then makes its magnetic order unreliable. In that functional the crystal's electrons nearly fill whole bands, so the real one may well be a semiconductor.", "Spin–orbit coupling takes the ground state's density of states at the Fermi level from 0.11 to 0.15 per eV per atom.", "r²SCAN+rVV10 can choose the wrong magnetic order in a metal."]}, "run_times": {"this_property": ["r²SCAN+rVV10 single point with band energies, 5 runs (5 atoms, 722 k-points, spin-polarised): from 12 s (bands at 80 k-points) to 50 s (bands at 320 k-points) on 16 vCPUs (Intel Xeon), summing to 2.1 min.", "BoltzTraP2, band interpolation and Boltzmann transport, 3 runs (5 atoms, 9 bands): from 8 s (213 irreducible k-points) to 14 s (564 irreducible k-points) on 4 vCPUs (AMD EPYC), summing to 31 s.", "Together these used 36 vCPU-minutes."]}}